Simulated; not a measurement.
{"formula": "DyVO4", "space_group": "I4_1/a", "property": "band gap under pressure", "method": {"name": "r²SCAN, from cells of slightly less and more volume with the shape and atoms relaxed, at 0 K", "program": "our DFT code", "known_error": "In our tests of r²SCAN on nine mostly stiff crystals without moments, the gap's dE/d ln V was on average 1.0 eV from the measured one and its dE/dP 7 meV per GPa, though a soft crystal's error per GPa can be many times that; none of those tests used our PAW files with 4f in the core."}, "notes": ["With 4f held in the core, the band edges are those of the other electrons, and the real crystal may have a 4f level between them.", "The remaining notes are on the crystal's structure and ground state.", "Dy is calculated as trivalent, with its 4f electrons held in the core, so their moment and levels are left out. Its PAW file is pslibrary's, regenerated with an added f projector that was set by agreement with VASP.", "The gap in r²SCAN is usually too narrow, but the 4f levels that are left out, above all Pr's and Tb's, can really lie inside a wide gap, and make the real one narrower still."], "caution": "Some of these results are doubtful; see the notes after them.", "structure": {"origin_choice": 2, "cell": {"a": 5.02, "c": 11.179}, "sites": [["Dy", "4a", 0, 0.25, 0.125], ["V", "4b", 0, 0.25, 0.625], ["O", "16f", 0.145, 0.0039, 0.2945]], "relaxed_in": "r²SCAN", "starting_structure": "a calculated one from the Open Quantum Materials Database"}, "values": {"gap_slope_with_pressure_meV_per_GPa": 4.9, "gap_slope_with_log_volume_eV": -0.79, "least_direct_gap_slope_with_log_volume_eV": -0.79, "hydrostatic_bulk_modulus_GPa": 161}, "measured": ["Measured: bulk modulus 153 GPa (powder, high-pressure XRD in boron nitride)."], "ground_state": {"method": "r²SCAN", "program": "our DFT code", "energy_above_hull_meV_per_atom": 22, "band_gap_eV": 3.14, "magnetic_order_without_4f_moments": "none"}, "notes_on_the_results": {"notes": ["With 2% less and more volume (steps of 0.02 in ln V), and the shape and atoms relaxed, the pressure changes by +3.36 and −3.08 GPa, which is a bulk modulus of 161 GPa. Each 1% of volume changes a by 0.29% and c by 0.42%.", "The r²SCAN gap changes by +17 meV when squeezed and by −15 meV when stretched, so dE/d ln V is −0.79 eV and dE/dP is 4.9 meV per GPa.", "The gap stays direct, so the least direct gap has nearly the same slope.", "A slope of under 1 eV in the volume is within the method's error, so even its sign is unsure.", "The remaining notes are on the crystal's structure and ground state.", "The crystal lies 22 meV per atom above another structure of this formula, a measured one (COD 1526060) in space group I4_1/amd."]}, "run_times": {"this_property": ["Our DFT code, r²SCAN relaxation in a fixed cell, 5 runs (12 atoms, 256 k-points): from 8 s (2 steps) to 13 s (4 steps) on 16 vCPUs (AMD EPYC), summing to 50 s.", "Our DFT code, r²SCAN single point with band energies, 3 runs (12 atoms, 75 k-points, bands at 24 k-points): 14 to 15 s each on 4 vCPUs (Intel Xeon), summing to 44 s.", "Together these used 16 vCPU-minutes."]}}